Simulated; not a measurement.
{"film": "amorphous InGaZnO₄", "guest": "Au", "method": "Plane-wave PAW DFT in our DFT code, at Γ, in fixed periodic cells with one added atom of the guest. Many starts were proposed by a learned potential, and r²SCAN found every structure here, with a cutoff of 330 eV, coarse grids and a held total spin. Energies are single points at those structures, with a free spin and the program's search for lower electronic states, in r²SCAN, r²SCAN+rVV10 and PBEsol at 570 eV, and in HSE06 and DD-PBE0 at 510 eV. (The cutoffs are smooth, and the program's warnings quote their upper ends, 10% higher.) Another method may prefer another site, spin or path than r²SCAN's. DD-PBE0 is PBE0 with 1/ε∞ of exact exchange, here 0.25. A full shell with a wide gap was tested for a magnetic state only in r²SCAN. There is no spin–orbit coupling, and no thermal or zero-point term. A cell's highest filled and lowest empty Kohn–Sham levels are given where they lie at the guest, shifted for its images, which can put them outside the gap.", "cells": "The film is modelled by 6 periodic cells, with no surface, which were chosen from 8 for a low energy and a wide gap. First the learned potential PET-MAD-S 1.6 quenched them from the melt at a median rate of about 60 K/ps, with springs to keep hot anions from pairing. r²SCAN, in an earlier build of our DFT code, then aged each by keeping whichever of over 100 local disturbances lowered it, and r²SCAN+rVV10 relaxed it to zero stress. This record uses 3 of them.", "check_against_measurements": "We found no measured energy of solution or charge level to check these against. Ten ions' bonds in silica, two silicate glasses and As₂Se₃ were a mean of 3.7% from those in X-ray absorption, and mostly too long, which missed our mark of 3%. The measured ions have compensating charges nearby, which these lack, and six are in a glass of another composition.", "known_errors": "Cells scatter by a median 0.14 eV, and in 10 trials another seed's first search moved the stablest energy by a mean of 0.15 eV (each about 6% of a typical one), and at worst by 0.65 eV. In cells four times as large, 9 energies at charge +1 moved by a mean of 0.02 eV (about 1%), 16 at +2 by 0.10 eV (2%), and 10 at higher charges by 0.25 eV (5%), and at worst by 0.53 eV. About a tenth of charged sites have a potential that is centred away from the guest, and can be further off. VASP's r²SCAN, at the same structures, differed from 21 energies of solution by a mean of 0.04 eV (1.5%). A search twice as hard found a site over 0.1 eV lower for 16 of 81 charges, and ended that much higher for 3. Real films have rarer and deeper sites, and other defects, than a few small cells do, and their density may differ.", "film_alone": {"atoms_in_a_cell": {"Ga": 15, "In": 15, "O": 60, "Zn": 15}, "density_g_per_cm3": 6.12, "r²SCAN_permittivity_at_Γ_as_a_median_of_three_cells": {"static": 12.6, "optical": 3.97}, "gap_at_Γ_eV": {"r²SCAN": 1.51, "r²SCAN+rVV10": 1.47, "PBEsol": 0.96, "HSE06": 2.66, "DD-PBE0": 3.38}}, "definitions": "An energy of solution is that of moving one atom from its own crystal (fcc Au, relaxed in each semilocal method on a dense mesh), or from the vacuum, to the lowest site found in a cell. Any electrons go to or from the middle of that method's gap. A real contact sets another Fermi level, and each eV higher adds the charge × 1 eV, so a negative energy needn't mean that the metal dissolves. A charge is the whole cell's, and needn't be the guest's oxidation state. Its images are corrected by Kumagai and Oba's scheme. Charges from −1 to +3 were tried. A learned potential relaxed over 100 starts in a cell, in its voids and its bonds, and at each charge r²SCAN relaxed the lowest few and some others. In cell 1 r²SCAN also started from low sites found there for Co, Ir and Li. In cell 2 r²SCAN also started from low sites found there for Rh, Li and Ir. In cell 3 r²SCAN also started from low sites found there for Rh, Cd and Li. The guest replaces no atom, so a slow reaction with the film could end lower. A charge has values only if r²SCAN leaves no loose electron, hole or spin in the film in at least half of the cells, though the film's own bonds may take up or give a pair of electrons. A level under 0 or over the gap lies in a band. Two of the film's atoms count as bonded up to 0.33 Å over their covalent radii's sum, unless both are Si, Ge, B or P and they share two or more N, O or C neighbours. A bond is listed as broken or made only if their distance also changes by over 0.5 Å, and a metal's contacts with metals, Si or Ge aren't listed.", "references'_moments_μB": {"the_free_atom": 1.0}, "methods_agree_on": {"the_sign_from_its_crystal": true, "the_sign_from_the_free_atom": true}, "doubts": ["Some of these results are doubtful; see the notes after them."], "notes_on_the_results": {"doubts": ["At charge +2 in cell 1, in r²SCAN, r²SCAN+rVV10, PBEsol, HSE06 and DD-PBE0, an electron lies in the film, away from the guest.", "At charge +2 in cell 1, the program questions the state or energy in HSE06 and DD-PBE0 (gap_may_close).", "At charge +2 in cell 2, the charge may only just stay at the guest, as it didn't in the search's first look, which can have been at another site.", "At charge +2, the cells' sites rank quite differently in PBEsol than in r²SCAN, so the mean there is probably too high, and its levels unsure."]}, "run_times": ["relaxations with a learned potential, and not DFT, 30 runs (106 atoms): 5 to 27 s each on one shared H100.", "relaxations at each charge, in r²SCAN at the searches' cutoff, in our DFT code, 3 runs (106 atoms): 104 to 120 s each on one H100.", "relaxations at each charge, in r²SCAN at the searches' cutoff, in our DFT code, 14 runs (106 atoms): 166 to 1,497 s each on 4 vCPUs (AMD EPYC 9755).", "relaxations of the film with the guest taken out, in r²SCAN at the searches' cutoff, in our DFT code, 8 runs (105 atoms): 220 to 838 s each on 4 vCPUs (AMD EPYC 9755).", "single points in r²SCAN, with the search for lower states, in our DFT code, 6 runs (105 atoms): 57 to 261 s each on 8 vCPUs (AMD EPYC 9755).", "single points in r²SCAN, then r²SCAN+rVV10, then PBEsol, with the search for lower states, in our DFT code, 15 runs (105 to 106 atoms): 70 to 337 s each on 8 vCPUs (AMD EPYC, AMD EPYC 9755, Intel Xeon).", "single points in HSE06, then DD-PBE0, with the search for lower states, in our DFT code, 3 runs (105 atoms): 19 to 26 s each on one H200.", "single points in HSE06, then DD-PBE0, with the search for lower states, in our DFT code, 12 runs (106 atoms): 16 to 49 s each on one H100.", "the free atom in r²SCAN, in our DFT code (1 atoms): 26 s on 8 vCPUs (AMD EPYC).", "the free atom in r²SCAN+rVV10, in our DFT code (1 atoms): 33 s on 8 vCPUs (AMD EPYC).", "the free atom in PBEsol, in our DFT code (1 atoms): 16 s on 8 vCPUs (AMD EPYC).", "the free atom in HSE06, in our DFT code (1 atoms): 22 s on 8 vCPUs (AMD EPYC).", "the free atom in DD-PBE0, in our DFT code (1 atoms): 32 s on 8 vCPUs (AMD EPYC).", "the guest's own crystal, relaxed in r²SCAN, in our DFT code (1 atoms): 10 s on 8 vCPUs (AMD EPYC).", "the guest's own crystal, relaxed in r²SCAN+rVV10, in our DFT code (1 atoms): 11 s on 8 vCPUs (AMD EPYC).", "the guest's own crystal, relaxed in PBEsol, in our DFT code (1 atoms): 8 s on 8 vCPUs (AMD EPYC)."]}